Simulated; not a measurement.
{"property": "core-level binding energies and their shifts (XPS)", "surface": "amorphous SiO₂ with 4.1 OH per nm²", "species": "SO2 (sulfur dioxide), after a reaction on the surface. 1 of its O is bonded to 1 Si of the surface; its S is bonded to 1 O of the surface. It has gone into one of the slab's bonds. Within the slab 1 Si–O bond opened.", "structure_from": "r²SCAN+rVV10 in our DFT code relaxed it, after a search with a learned potential. That search was for the whole adsorbate and met this product on the way, so other products may lie lower, and the barrier to it wasn't calculated. In that functional it lies at -0.85 eV from the clean slab and the free adsorbate.", "series": ["Core levels of the products of the adsorption of SO2 on hydroxylated SiO₂, changing its form and face", "Core levels of the products of the adsorption of SO2 on the metals, nitrides and oxides that meet in selective deposition, changing the surface"], "slab": "The slab was cut from a glass that the learned potential PET-MAD-S 1.6 quenched from the melt, and that r²SCAN+rVV10 relaxed to zero stress. Its lower part is held, and the cut bonds there are capped with H or OH. That potential chose which silanols to condense, and annealed the top, and r²SCAN+rVV10 then chose among several forms. Here its cell has 62 O, 29 Si, 12 H and S in all, on 1.45 nm², which makes 0.69 of the added species per nm². This is one patch of 1.5 nm² of one glass, whose sites differ from each other and from other patches'. It has strained small rings, and hollows about 5 Å deep. The clean face is metastable, as a rearranged form of a slab of 101 atoms lies about 1.6 eV lower in r²SCAN+rVV10.", "definition": "A binding energy is the energy that takes one electron out of that atom's core shell, with the other electrons relaxed and the nuclei held, as in the main line of an X-ray photoelectron spectrum (XPS). It counts from the clean face's vacuum level, with the substrate's own lines held where they are on the clean face, as spectra are aligned in practice. A measured spectrum counts from the sample's Fermi level, and so lies several eV lower, so it's the distances between the lines here, the substrate's included, that compare with one. A shift is this line less the other, so that a positive one is a higher binding energy. Its initial-state part is the change in the depth of the shell's Kohn–Sham level without a hole, and its final-state part is the rest, which is negative where the hole is better screened. Satellites, multiplets and vibrations are left out.", "method": "Plane-wave PAW DFT in VASP 6.6.1, in r²SCAN, HSE06 and PBEsol, all on that one structure, with a cutoff of 450 eV, real-space projectors, Gaussian smearing of 0.05 eV, the Γ point, and the Coulomb kernel cut off across the vacuum. The PAW files are O, Si_GW, H and S_GW. Each energy is the difference of two self-consistent total energies, with and without the hole (ΔSCF). The hole is spherical and has no spin, and the rest of the core is frozen. The runs have no spin. The electron leaves the slab. Our own classical correction turns the thin slab, with a hole in every cell, into a thick solid with one hole. It treats the hole as a charge in a layered dielectric (after Komsa and Pasquarello, Phys. Rev. Lett. 110, 095505, 2013), whose permittivity is the slab's own answer to a field in r²SCAN. With a hole the bands' fillings are held, with few or no empty bands, so VASP's warnings of too few bands and of their order are expected. The energy is minimised until a step gains under 3 meV, or for at most 16 steps (twice, if those still gain over 30), in PBEsol from the ground state's orbitals, and then in each other functional from the last one's. That aims at the state which grows out of the ground state, though where the hole pulls an empty level down, electrons can drift into it. Charges are Bader's, from critic2, and count the hole's own. They're only a rough guide to a shift, since a hole makes its atom's basin swell, and the border between two atoms of one element moves easily. So a species' gain of Bader electrons overstates what the hole draws from the slab, most of all where its atom is bonded to the surface. A bond here is a distance within about 0.4 Å of the sum of two covalent radii.", "scale": "The calculation gives only differences, so each functional is made to match one measured line of each element, which no shift depends on: S 2p3/2 at 170.2 eV in H2S gas (as given by Jolly, 1980); O 1s at 539.9 eV in H2O gas (as given by Ozaki et al., 2016); Si 2p3/2 at 107.1 eV in SiH4 gas (our estimate from the 107.3 eV that Ozaki et al., 2016 give for Si 2p, which we take for the doublet's centre).", "known_errors": "Our lab check was on OH, water and small molecules on oxides, half of them on TiO₂. r²SCAN missed 14 measured shifts between two lines of one element in one sample by 0.30 eV on average, or 11% of their mean size (HSE06 by 0.31 eV and PBEsol by 0.29 eV), and by 1.1 at most, and had the right sign in 14 of the 14 of 0.2 eV or more. It missed 4 distances between lines of unlike elements by 0.34 eV on average, or 0.16% (HSE06 by 0.26 eV and PBEsol by 0.53 eV), and by 0.5 at most. That met our own marks. It had no case like this one, with such a species on this sort of substrate, so these values' errors may be larger. On the molecules by which we chose the PAW files, r²SCAN's shifts differed on average from those of all-electron PySCF, whose whole core relaxes, by 0.29 eV for S (6%; 6 molecules; 0.05 eV in the final-state part alone), 0.03 eV for O (2%; 8 molecules; 0.05 eV in the final-state part alone) and 0.18 eV for Si (7%; 6 molecules; 0.11 eV in the final-state part alone). In tests on a few insulators and semiconductors, a line moved by 0.03 eV on average and 0.16 at most with the holes twice as far apart, at the same coverage (21 holes, in PBEsol); by 0.03 eV on average and 0.10 at most with a thicker slab (9 holes, in PBEsol); by 0.01 eV on average and 0.08 at most with a finer k-mesh (15 holes, in PBEsol); by 0.03 eV on average and 0.13 at most with a cutoff of 600 eV and exact projectors (9 holes, in r²SCAN). Between our thin slabs of one compound, the distance of the substrate's own lines from each other varies by up to about 0.4 eV (0.7 in SrTiO₃). No shift of a surface species from a free molecule was checked against measurements, and such a one also has the error of the face's vacuum level. The lines are for this coverage, and include the field of the species in the other cells. In three PBEsol tests outside metals, a quarter of the coverage moved a line by 0.14 to 0.37 eV, or 14 to 27% of the species' change to the vacuum level. A line also depends on its structure: bonds 0.02 Å shorter moved one molecule's Hf 4f by 0.22 eV.", "substrate": {"about": "Its own lines are of a hole on one atom near the clean slab's middle, which is only 5 Å under its outermost atoms, moved by their initial-state shifts to the mean of that element's atoms there.", "binding_energy_eV": {"Si 2p3/2": {"r²SCAN": 108.86, "HSE06": 108.91, "PBEsol": 108.59}, "O 1s": {"r²SCAN": 538.2, "HSE06": 538.17, "PBEsol": 538.16}}, "standard_deviation_of_those_atoms'_levels_in_r²SCAN_eV": {"Si": 0.18, "O": 0.16}, "electronic_permittivity_in_the_slab's_middle_in_r²SCAN": 2.3, "change_of_the_vacuum_level_from_the_clean_face's_in_r²SCAN_eV": -0.13}, "lines": [{"line": "S 2p3/2", "atom": "S1", "which_is": "S in O2S, bonded to 2 O, and to O of the surface", "atoms_like_it_with_itself": 1, "bond_lengths_ang": {"O": [1.45, 1.63], "surface O": [1.63]}, "height_over_the_clean_face's_outermost_heavy_atom_ang": 0.3, "binding_energy_eV": {"r²SCAN": 174.13, "HSE06": 174.39, "PBEsol": 173.81}, "shifts": [{"from": "free SO2's S bonded to 2 O", "eV": {"r²SCAN": -0.62, "HSE06": -0.58, "PBEsol": -0.73}, "initial-state_part_in_r²SCAN_eV": 0.91, "final-state_part_in_r²SCAN_eV": -1.53}], "in_r²SCAN": {"bader_charge_without_and_with_the_hole_e": [2.49, 2.04], "species'_gain_of_bader_electrons_with_the_hole": 0.58, "correction_for_the_hole's_images_already_included_eV": 2.31}}, {"line": "O 1s", "atom": "O2", "which_is": "O in O2S, bonded to S, and to Si of the surface", "atoms_like_it_with_itself": 1, "bond_lengths_ang": {"S": [1.63], "surface Si": [1.68]}, "hydrogen_bonds": ["accepted from O, 1.94 Å from the H"], "height_over_the_clean_face's_outermost_heavy_atom_ang": -0.6, "binding_energy_eV": {"r²SCAN": 539.01, "HSE06": 539.03, "PBEsol": 538.98}, "shifts": [{"from": "the substrate's own line", "eV": {"r²SCAN": 0.81, "HSE06": 0.86, "PBEsol": 0.82}, "initial-state_part_in_r²SCAN_eV": 1.16, "final-state_part_in_r²SCAN_eV": -0.35}, {"from": "free SO2's O bonded to S", "eV": {"r²SCAN": -0.85, "HSE06": -0.82, "PBEsol": -0.96}, "initial-state_part_in_r²SCAN_eV": 0.42, "final-state_part_in_r²SCAN_eV": -1.27}], "in_r²SCAN": {"bader_charge_without_and_with_the_hole_e": [-1.42, -0.82], "species'_gain_of_bader_electrons_with_the_hole": 0.27, "correction_for_the_hole's_images_already_included_eV": 2.27}}, {"line": "O 1s", "atom": "O3", "which_is": "O in O2S, bonded to S", "atoms_like_it_with_itself": 1, "bond_lengths_ang": {"S": [1.45]}, "height_over_the_clean_face's_outermost_heavy_atom_ang": 0.6, "binding_energy_eV": {"r²SCAN": 538.19, "HSE06": 538.18, "PBEsol": 538.21}, "shifts": [{"from": "the substrate's own line", "eV": {"r²SCAN": -0.01, "HSE06": 0.01, "PBEsol": 0.05}, "initial-state_part_in_r²SCAN_eV": 0.17, "final-state_part_in_r²SCAN_eV": -0.18}, {"from": "free SO2's O bonded to S", "eV": {"r²SCAN": -1.68, "HSE06": -1.66, "PBEsol": -1.72}, "initial-state_part_in_r²SCAN_eV": -0.57, "final-state_part_in_r²SCAN_eV": -1.11}], "in_r²SCAN": {"bader_charge_without_and_with_the_hole_e": [-1.29, -0.72], "species'_gain_of_bader_electrons_with_the_hole": 0.25, "correction_for_the_hole's_images_already_included_eV": 2.35}}, {"line": "Si 2p3/2", "atom": "Si4", "which_is": "surface Si bonded to 3 O, and to O of the species", "atoms_like_it_with_itself": 1, "bond_lengths_ang": {"O": [1.61, 1.61, 1.62], "species O": [1.68]}, "height_over_the_clean_face's_outermost_heavy_atom_ang": -1.7, "binding_energy_eV": {"r²SCAN": 109.1, "HSE06": 109.16, "PBEsol": 108.84}, "shifts": [{"from": "the substrate's own line", "eV": {"r²SCAN": 0.24, "HSE06": 0.24, "PBEsol": 0.25}, "initial-state_part_in_r²SCAN_eV": 0.12, "final-state_part_in_r²SCAN_eV": 0.12}], "in_r²SCAN": {"bader_charge_without_and_with_the_hole_e": [3.22, 3.46], "correction_for_the_hole's_images_already_included_eV": 2.18}}, {"line": "O 1s", "atom": "O5", "which_is": "surface O bonded to Si, and to S of the species", "atoms_like_it_with_itself": 1, "bond_lengths_ang": {"Si": [1.68], "species S": [1.63]}, "hydrogen_bonds": ["accepted from O, 2.00 Å from the H"], "height_over_the_clean_face's_outermost_heavy_atom_ang": -0.9, "binding_energy_eV": {"r²SCAN": 538.83, "HSE06": 538.83, "PBEsol": 538.8}, "shifts": [{"from": "the substrate's own line", "eV": {"r²SCAN": 0.62, "HSE06": 0.66, "PBEsol": 0.64}, "initial-state_part_in_r²SCAN_eV": 1.03, "final-state_part_in_r²SCAN_eV": -0.41}], "in_r²SCAN": {"bader_charge_without_and_with_the_hole_e": [-1.42, -0.83], "correction_for_the_hole's_images_already_included_eV": 2.27}}], "agreement_of_the_functionals": {"shifts_whose_sign_they_agree_on": 6, "shifts_whose_sign_they_disagree_on": 0, "other_shifts_within_0.1_eV_of_zero_in_one_or_more": 1, "their_mean_span": "0.07 eV, or 11% of the shifts' mean size"}, "clean_face's_top_atoms'_binding_energies_in_r²SCAN_eV": ["O bonded to H and Si, 0.0 Å deep: 537.80", "O bonded to H and Si, 0.4 Å deep: 538.92", "Si bonded to 4 O, 1.7 Å deep: 108.88", "O bonded to 2 Si, 2.8 Å deep: 538.15"], "structure": {"about": "In Å, with z along the outward normal. The atoms with lines are numbered, and the rest of the species and the slab's nearest atoms follow.", "cell_ang": [[12.048, 0.0, 0.0], [-0.184, 12.041, 0.0], [0.0, 0.0, 21.0]], "atoms": ["S1 0.00 0.00 0.00", "O2 0.46 -1.26 -0.93", "O3 1.20 0.74 0.33", "Si4 1.79 -1.21 -1.96", "O5 -0.68 0.90 -1.17", "O 1.47 -0.03 -3.01", "O 3.16 -0.96 -1.15", "O 1.82 -2.71 -2.57", "Si -2.28 0.85 -1.68", "H -0.79 -2.69 -1.31", "H -0.43 2.86 -0.95", "H 3.19 -0.17 -0.59", "O -2.25 1.46 -3.18", "O -2.73 -0.69 -1.66", "O -3.22 1.69 -0.69", "O -1.01 3.62 -0.80", "O -1.63 -3.13 -1.49", "H -2.90 2.59 -0.51", "Si 2.79 -3.20 -3.78", "O 3.57 -1.85 -4.16", "H 2.17 3.65 0.17", "Si 1.37 0.66 -4.46", "O 2.46 3.70 -0.75", "Si -1.48 0.94 -4.50", "O 0.02 1.58 -4.58", "O -1.19 -0.64 -4.32"]}, "run_times": ["the ground state of a slab in VASP, in PBEsol and then r²SCAN and then HSE06, with its answer to a field (104 atoms): 1,067 s on 16 vCPUs (AMD EPYC).", "a core hole of a slab in VASP, in PBEsol and then r²SCAN and then HSE06, 5 runs (104 atoms): 434 to 648 s each on 16 vCPUs (AMD EPYC)."]}